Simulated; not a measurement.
{"film": "amorphous Ga–Zn oxide (Ga:Zn = 1:5)", "defect": "an oxygen vacancy", "method": "Plane-wave PAW DFT in VASP 6.6.1, with the potentials In_d, Ga_d_GW, Zn, O and H, at 450 eV, in a periodic amorphous cell of about 72 metal atoms, made self-consistent at the one k-point (¼, ¼, ¼). Each run begins with a rough one in PBEsol, which in a charged cell gives a BRMIX warning, as it starts from neutral atoms. Every run is a single point at a structure that r²SCAN relaxed in our DFT code, in a cell that a learned potential had quenched. A defect's structure is a minimum from a search about one site. It needn't be the lowest there, nor its charge the stable one. The cell has one defect for about 100 O, and a uniform background cancels any charge. Its O are matched to the perfect film's by the least movement, which also names any vacant site, and a distance from the defect is from the nearest of that site and its H. The O K edge is the absorption of X-rays by one O's 1s electron, in the dipole approximation, as the mean of three polarisations. The cell is made self-consistent, without spin, with a whole 1s electron or half of one taken from that O and from the cell, in the meta-GGA r²SCAN or LAK. With that density held, the empty levels are found at four special k-points. A line's energy is its level, plus the cost in total energy of the whole hole in the same functional, plus one constant for each method, which puts crystalline ZnO's highest peak at 537.6 eV, the median of seven published spectra, which span 1.1 eV. Lines are Gaussians, 1 eV wide at half height, and there are no vibrations or excitations of a second electron. Everything is for 528 to 548 eV. The edge is where the cross-section first reaches 0.25 Mb, the mean energy is weighted by it, and a peak is a maximum that stands out by 3% of the highest. An initial-state shift is the depth of r²SCAN's 1s level with no hole, less the mean in the perfect cell. For that, the levels of the half of the atoms that lie furthest from the defect are aligned with the perfect cell's. The O is the hydroxyl's, or at a vacancy the one within 4 Å whose level the vacancy changes most, up or down. It's compared with the O at the same site of the perfect film. A film's spectrum would be the mean over all its O. The initial-state shifts aren't corrected for the charged defect's periodic images or background. In, Ga and Zn count as bonded to O within 2.65, 2.35 and 2.5 Å, and to H within 2.45, 2.2 and 2.25, and H to O within 1.3.", "film's_making": "The film is modelled by 7 cubic, periodic and stoichiometric cells of 150 atoms, with no surface and no hydrogen of their own. A learned potential cooled each from a melt, at 30 K/ps from 1,900 to 700 K, at no pressure. Most compositions were cooled more slowly, but those like this one then tend to crystallise. 1 more of this film's cells was dropped for beginning to crystallise. r²SCAN relaxed the cells to zero pressure, though a cube keeps a shear stress of about 1 GPa, and aged them: it put a vacancy (neutral, and +2) or a proton at each O, or a hydride beside each metal atom, relaxed, undid that and relaxed again, and kept any form that was over 0.04 eV lower with no O–O or metal–metal bond. A wider search can still find lower ones. A sputtered or ALD film isn't made so, and its structure may differ.", "known_errors": "At three sites in r²SCAN with a whole hole, a 3×3×3 mesh in place of the four k-points changed the cross-section by 1% on average, and moved the edge and peaks by at most 0.1 eV, though a faint peak can come or go. No larger cell was tried, and no second code has repeated a spectrum.", "lab_check": "Six measured peaks of crystalline β-Ga₂O₃, In₂O₃ and Mg(OH)₂ were compared with our nearest ones. On the scale that we had fixed beforehand, from the highest peaks of ZnO and MgO, r²SCAN's with a whole hole were 1.0 eV off on average, or 30% of the peaks' spacing, which misses our bar of 15%. That matched different peaks of MgO, so after seeing the spectra we set the scale here on ZnO alone. On it the miss is 0.5 eV (15%) with a whole hole in either functional, which is no fresh test. Half a hole does as well on the oxides, but gives no separate first peak in the hydroxide. The heights weren't checked, and we found no measured spectrum of a film like these or of a defect.", "series": "O K edges: oxygen vacancies in amorphous Ga–Zn oxide (Ga:Zn = 1:5)", "cell": {"name": "cell 1, site 107", "atoms_with_no_defect": "Ga12 Zn60 O78", "side_Å": 12.43, "film's_density_g/cm³": 5.27}, "charge": "+2", "metals_about_the_vacant_site_in_the_perfect_film": "Zn4", "atoms_within_4_Å_of_the_defect_or_described_below,_by_their_numbers_in_this_cell,_xyz_in_Å": "the vacant site: 0.00 0.00 0.00; Zn 40: 1.41 -0.65 1.42; Zn 49: -0.48 0.51 -2.16; Zn 26: -1.67 -1.35 0.87; Zn 51: 1.31 2.03 -0.40; O 128: 2.39 0.61 -0.04; O 148: -0.12 -2.17 1.48; Zn 50: 2.38 -0.85 -1.40; O 99: -0.14 2.47 -1.54; O 141: 0.58 0.21 2.91; O 95: -2.33 0.56 -1.78; O 107: 2.32 -1.97 0.23; O 114: 0.80 -0.72 -2.86; O 120: -2.53 0.05 1.86; Zn 18: 0.91 -3.34 0.19; Zn 36: -1.19 0.98 3.11; Zn 58: -2.20 2.50 -1.20; O 103: -2.73 -2.26 -0.47; O 94: 1.23 3.57 0.70; O 100: 0.05 -3.59 -1.54; Zn 44: -3.63 -0.78 -1.23", "O": "atom 128", "is": "the most changed O within 4 Å", "neighbours_(and_how_many_O_each_metal_has)": "Zn at 1.82 Å (3 O), Zn at 2.00 Å (4 O), Zn at 2.06 Å (4 O), Zn at 2.16 Å (4 O)", "from_the_defect_Å": 2.46, "in_the_perfect_film": "Zn at 1.91 Å (4 O), Zn at 1.97 Å (4 O), Zn at 1.99 Å (4 O), Zn at 2.05 Å (5 O)", "moved_from_there_Å": 0.9, "initial-state_shift_in_r²SCAN_eV": 0.49, "of_which_the_change_from_the_perfect_film_eV": 0.85, "absorption_in_the_perfect_film": {"cross-section_in_Mb_at_every_0.5_eV_from_528_eV": {"r²SCAN, whole hole": "0.00 0.00 0.00 0.00 0.00 0.01 0.04 0.11 0.24 0.43 0.61 0.69 0.73 0.84 0.84 0.75 0.73 0.85 1.14 1.22 0.99 0.80 0.69 0.58 0.49 0.47 0.47 0.45 0.44 0.42 0.43 0.44 0.41 0.36 0.32 0.31 0.32 0.33 0.33 0.31 0.33", "r²SCAN, half a hole": "0.00 0.00 0.00 0.00 0.01 0.04 0.09 0.18 0.30 0.44 0.54 0.57 0.67 0.82 0.81 0.73 0.74 0.92 1.22 1.34 1.27 1.14 0.92 0.72 0.65 0.62 0.60 0.61 0.59 0.58 0.61 0.56 0.48 0.41 0.39 0.39 0.39 0.38 0.35 0.36 0.39", "LAK, whole hole": "0.00 0.00 0.00 0.00 0.00 0.02 0.06 0.14 0.29 0.48 0.62 0.66 0.73 0.84 0.80 0.71 0.71 0.85 1.12 1.16 0.92 0.75 0.65 0.54 0.46 0.45 0.45 0.43 0.43 0.40 0.42 0.42 0.39 0.35 0.31 0.30 0.32 0.33 0.33 0.31 0.34"}, "peaks_in_eV_(and_Mb)": {"r²SCAN, whole hole": "534.7 (0.86), 537.3 (1.24)", "r²SCAN, half a hole": "534.7 (0.84), 537.4 (1.34)", "LAK, whole hole": "534.6 (0.84), 537.3 (1.19)"}, "edge_eV": {"r²SCAN, whole hole": 532.03, "r²SCAN, half a hole": 531.8, "LAK, whole hole": 531.9}, "mean_energy_eV": {"r²SCAN, whole hole": 538.64, "r²SCAN, half a hole": 538.94, "LAK, whole hole": 538.57}}, "absorption_with_the_defect": {"cross-section_in_Mb_at_every_0.5_eV_from_528_eV": {"r²SCAN, whole hole": "0.00 0.00 0.00 0.00 0.01 0.05 0.16 0.24 0.41 0.67 0.86 0.89 0.81 0.75 0.80 0.79 0.75 0.76 0.84 0.85 0.72 0.61 0.51 0.40 0.36 0.36 0.37 0.43 0.47 0.44 0.42 0.41 0.43 0.47 0.50 0.50 0.48 0.45 0.43 0.40 0.38", "r²SCAN, half a hole": "0.00 0.00 0.00 0.00 0.02 0.08 0.19 0.33 0.47 0.64 0.82 0.89 0.82 0.84 0.87 0.87 0.84 0.91 1.07 1.07 0.95 0.81 0.61 0.50 0.48 0.45 0.48 0.53 0.51 0.50 0.47 0.48 0.53 0.56 0.57 0.56 0.55 0.54 0.50 0.46 0.42", "LAK, whole hole": "0.00 0.00 0.00 0.00 0.01 0.09 0.19 0.27 0.50 0.74 0.85 0.82 0.74 0.71 0.77 0.76 0.73 0.75 0.81 0.80 0.69 0.58 0.46 0.37 0.34 0.35 0.36 0.42 0.45 0.43 0.41 0.41 0.42 0.46 0.49 0.48 0.46 0.43 0.41 0.39 0.37"}, "peaks_in_eV_(and_Mb)": {"r²SCAN, whole hole": "533.3 (0.90), 535.2 (0.81), 537.3 (0.86), 542.0 (0.47), 545.3 (0.50)", "r²SCAN, half a hole": "533.4 (0.89), 537.2 (1.10), 541.5 (0.53), 545.0 (0.57)", "LAK, whole hole": "533.1 (0.85), 535.1 (0.78), 537.2 (0.82), 541.9 (0.45), 545.2 (0.49)"}, "edge_eV": {"r²SCAN, whole hole": 531.57, "r²SCAN, half a hole": 531.23, "LAK, whole hole": 531.43}, "mean_energy_eV": {"r²SCAN, whole hole": 538.66, "r²SCAN, half a hole": 538.79, "LAK, whole hole": 538.56}}, "change_from_the_perfect_film_eV": {"edge": {"r²SCAN, whole hole": -0.45, "r²SCAN, half a hole": -0.57, "LAK, whole hole": -0.47}, "mean energy": {"r²SCAN, whole hole": 0.02, "r²SCAN, half a hole": -0.15, "LAK, whole hole": -0.01}}, "run_times": ["r²SCAN ground state, with core levels and field gradients, in VASP, 2 runs (149 to 150 atoms): 291 to 405 s each on 16 vCPUs (Intel Xeon).", "r²SCAN single point with a core hole, and its absorption at that density, in VASP, 2 runs (149 to 150 atoms): 1,523 to 1,679 s each on 16 vCPUs (AMD EPYC, Intel Xeon).", "r²SCAN single point with half a core hole, and its absorption at that density, in VASP, 2 runs (149 to 150 atoms): 1,258 to 1,603 s each on 16 vCPUs (Intel Xeon).", "LAK single point with a core hole, and its absorption at that density, in VASP, 2 runs (149 to 150 atoms): 1,597 to 1,683 s each on 16 vCPUs (AMD EPYC, Intel Xeon).", "LAK ground state, with core levels and field gradients, in VASP, 2 runs (149 to 150 atoms): 472 to 575 s each on 16 vCPUs (AMD EPYC)."]}